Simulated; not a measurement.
{"fragment": "SiH3", "formula": "SiH3", "covered_by": "Cl*, 10 in the cell, or 8.9 a nm²", "face": "Mo(110)", "about": "Part of a network of reactions for the thermal atomic layer deposition of Mo on itself. The slab was cut from the crystal at rev-vdW-DF2's lattice (a = 3.149 Å), and is 6.7 Å thick, with its lowest 50% of atoms held. In rev-vdW-DF2's tests of this slab with Cl, CO and an adatom, a finer k-mesh than the energies' moved an energy of adsorption by up to 0.03 eV (1.5%), a wider cell (where the site was the same) by 0.02 eV (0.8%), and more held layers by 0.02 eV (0.9%), where the percentages are of those energies' mean size. ", "method": "Plane-wave PAW DFT in our DFT code. rev-vdW-DF2 made the structures and vibrations, from starts that learned potentials proposed, and r²SCAN+rVV10, optB88-vdW and RPBE are single points on those structures. optB88-vdW is close kin to rev-vdW-DF2, so their agreement shows little. RPBE has no dispersion, so it binds large fragments too weakly, to the slab and to each other. A star marks what is adsorbed. Energies are electronic, with no zero-point energy unless they say so. PET-MAD ran with D3 dispersion. The slab is Mo64, with its lowest 32 atoms held, in a cell of 1.12 nm² by 22.5 Å, with a dipole correction. Its k-mesh is 2×2 shifted for structures and 3×3 for energies, which are extrapolated from a Gaussian smearing of 0.2 eV. Each energy had a search for lower electronic states. rev-vdW-DF2's also tested for a magnet, and the other methods have spin only where it found one. In a bond or a structure the slab's atoms are marked (s) and the layer's (l), and z is from the slab's highest atom under the layer alone. Atoms count as bonded within 1.22 times the sum of their covalent radii plus 0.1 Å, and hollows of different stacking aren't told apart. Wavenumbers are with the slab held still, so by the reduced mass the stretch of a bond to one of its atoms is too low, by up to about half where that atom is much the lighter. The layer is held still too, so the stretch of a heavy atom's bond to one of its light atoms can be several times too low. The layer's copies are spectators, and whatever the equation names is added to them. Every structure has that same count, which stay whole on the slab but are arranged anew, and its energy is taken against the layer alone, as its own search arranged it, which needn't be the lowest way. What is added can squeeze the spectators into the rest of a small cell, which can cost more than on a wide face at this coverage. Only a metal atom that is added, bare or in a complex, may bond to spectators, and not if one of its ligands is their like. Any other bond to one counts as another species, and so as another step. Whether such a layer would form, or last at a process's temperature, isn't tested here.", "the_layer_alone_in_rev-vdW-DF2": {"copies_by_their_bonds": {"Cl to 3 Mo": 10}}, "known_errors": ["Against 9 binding energies of H, O and small molecules on Ru, Rh and Ir, derived from measurements, the mean absolute error was 0.33 eV (29% of the mean size) in rev-vdW-DF2, 0.49 (43%) in r²SCAN+rVV10, 0.33 (29%) in optB88-vdW and 0.29 (25%) in RPBE. In rev-vdW-DF2, all of them were too strong. RPBE's error is mostly that of NH₃ and two alkanes, which it binds too weakly or not at all. In rev-vdW-DF2, 7 differences between them of over 0.2 eV (0.61 on average) were 25% off, and 100% had the right sign. So rev-vdW-DF2 missed our pass mark (0.2 eV and 25%, with differences under 50% off and 85% right in sign). Trends between faces are barely tested. No measured case had a halogen, a precursor or a large ligand, or was on Mo or a compound.", "That check is of clean faces. Among spectators only two values were checked, water's binding among O on Ru and CO's barrier to burning among O on Rh (with 0.44 of a layer, against the measured 0.5), and the mean absolute error was 0.18 eV (20% of the mean size) in rev-vdW-DF2, 0.33 (37%) in r²SCAN+rVV10, 0.18 (21%) in optB88-vdW and 0.27 (30%) in RPBE. These are too few for a pass.", "A lower arrangement may exist. A fragment that is no step's reactant has seldom had such a start.", "Of 161 random states and tops on covered faces, a search twice as long from another seed found one lower by over 0.1 eV for 29 (18%), by 1.12 eV at most, and only a higher one for 25. It found one for 1 of the 2 that had none.", "In 14 random cases with no spin in the narrower cells, VASP's r²SCAN+rVV10 gave the saddles' heights over their two ends within 0.008 eV of this program's on average (1.0% of their mean size), and 0.04 eV at worst."], "search": "The learned potential PET-MAD relaxed 56 starts, and then 48 changes to the lowest. Some were set aside, as it broke up (12 starts); a spectator rose out of contact with the slab (7 starts); it bonded to a spectator (3 starts). Another learned potential relaxed the lowest again. DFT relaxed 5 of the proposed structures.", "reaction": "SiH4(g) → SiH3* + 0.5 H2(g)", "its_energy_eV": {"covered": {"rev-vdW-DF2": 0.15, "r²SCAN+rVV10": -0.01, "optB88-vdW": 0.33, "RPBE": 1.18, "range": "1.19 eV, 285% of their mean size (0.34 eV without RPBE)", "signs": "too near zero to tell"}, "clean": {"rev-vdW-DF2": -2.11, "r²SCAN+rVV10": -2.36, "optB88-vdW": -1.95, "RPBE": -1.61}}, "rise_from_the_clean_face_eV": {"rev-vdW-DF2": 2.26, "r²SCAN+rVV10": 2.35, "optB88-vdW": 2.29, "RPBE": 2.78, "range": "0.52 eV, 21% of their mean size (0.09 eV without RPBE)", "signs": "agree"}, "in_rev-vdW-DF2": {"bonded": "Si to 3 Mo; H to 1 Mo", "bonded_on_the_clean_face": "Si to 3 Mo; H to 1 Mo (×2)", "bonds_to_the_slab_Å": {"Si1–Mo(s)": [2.57, 2.65, 3.06], "H2–Mo(s)": [1.91]}, "own_bonds_Å": {"Si1–H2": 1.61, "Si1–H3": 1.5, "Si1–H4": 1.5}, "bader_charge_e": -0.24, "bader_charges_e": {"Si1": 1.63, "H2": -0.59, "H3": -0.64, "H4": -0.63}, "work_function_eV": {"the_layer_alone": 4.63, "with_it": 4.57}, "wavenumbers_cm-1": "118 189 281 409 500 638 713 960 1268 1548 2097 2108", "to_the_nearest_spectators_Å": ["H3–Cl(l) 2.73", "Si1–Cl(l) 3.06", "Si1–Cl(l) 3.50"], "structure_Å": "Si1 0.00 0.00 1.96; H2 -0.16 -1.56 1.61; H3 1.29 0.08 2.72; H4 -1.03 0.07 3.04; Mo(s) -0.16 -1.25 -0.28; Mo(s) -0.89 1.26 -0.19; Mo(s) 1.75 1.27 -0.20; Cl(l) 3.72 -0.08 1.49; Cl(l) -2.12 2.20 1.73; Cl(l) 2.10 -2.79 1.70"}, "run_times": ["a search for a fragment's layers with the learned potential PET-MAD (80 atoms): 1,005 s on 16 vCPUs (AMD EPYC).", "anneals by molecular dynamics, and relaxations with a learned potential, and not DFT (74 atoms): 76 s on one shared H100.", "relaxations with a learned potential, and not DFT, 2 runs (74 to 78 atoms): 2 s each on one shared H100.", "rev-vdW-DF2 relaxation of a slab in our DFT code, 10 runs (74 to 78 atoms): 46 to 118 s each on 16 vCPUs (AMD EPYC).", "rev-vdW-DF2 single point on a slab in our DFT code, with a search for lower electronic states, 4 runs (74 to 78 atoms): 24 to 454 s each on 16 vCPUs (AMD EPYC).", "a search for a fragment's poses with the learned potential PET-MAD (68 atoms): 80 s on 16 vCPUs (AMD EPYC).", "a search for a fragment's poses among spectators with the learned potential PET-MAD (78 atoms): 221 s on 16 vCPUs (AMD EPYC).", "r²SCAN+rVV10 single point on a slab in our DFT code, with a search for lower electronic states, 2 runs (74 to 78 atoms): 142 to 159 s each on 16 vCPUs (AMD EPYC).", "optB88-vdW single point on a slab in our DFT code, with a search for lower electronic states, 2 runs (74 to 78 atoms): 40 to 45 s each on 16 vCPUs (AMD EPYC).", "RPBE single point on a slab in our DFT code, with a search for lower electronic states, 2 runs (74 to 78 atoms): 28 to 38 s each on 16 vCPUs (AMD EPYC).", "rev-vdW-DF2 force constants of an adsorbate by finite differences in our DFT code (78 atoms): 303 s on 16 vCPUs (AMD EPYC)."]}